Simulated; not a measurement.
{"material": "amorphous SiO₂/largely crystalline HfO₂ with an oxide layer of 50% Al and 50% Eu", "family": "dipole layers between amorphous silica and largely crystalline hafnia", "design": {"dopant": "Eu", "codopant": "Al", "share": 50}, "added_cations_1e14_per_cm2": {"Al": 3.63, "Eu": 3.63}, "method": "Learned potentials made this structure. NEP89 quenched the two films, and PET-MAD relaxed them, and then, with every mass set to 25 u, melted the middle of the stack at 5000 K, held it at 3200 K for 4.5 ps, cooled it to 1400 K in 9 ps and then to 100 K, and relaxed it. r²SCAN in VASP at 420 eV (PAW, Γ point, dipole correction) then relaxed it for up to 12 steps, towards 0.12 eV/Å. Atoms tagged 0 stayed where the potentials put them, and those tagged 2 moved as one body. A threshold shift is the vacuum step of a blank, which is the same stack with a layer of HfO₂, less this stack's. The learned potential is poor for open 4f shells, so it melted Y in place of Eu, and only the DFT relaxation tells the two apart. There Eu is trivalent, with its 4f electrons held in the core, so their levels are left out of the gap. Our DFT code has no PAW file of Eu, Gd or Yb with 4f in the core, so VASP calculated these cells. The undoped ones are our DFT code's.", "check_against_measurements": "This method missed its check: for six elements, differences between mean shifts were 0.32 V off, where 0.25 was allowed and predicting no change gives 0.44. That supports a large change's direction, and not its size. The other quantities are unchecked. Measured with Al alone, in other stacks: +40 mV for each 10¹⁴/cm² (Suarez-Segovia et al., IEEE Electron Device Letters), and +0.12 V for 0.56 nm of its oxide (Zheng et al., IEEE Transactions on Electron Devices, 2022). No measured shift was compared for Eu.", "limits": "There is no silicon channel, gate metal or fixed charge, and the layer was put at the interface by hand. The potentials have no explicit long-range electrostatics. PET-MAD's energies favour large dipoles more than r²SCAN's do, so it probably exaggerates differences between layers. The slab's free faces can set its gap. The melt's height is fixed by an assumed volume for each oxide, which the added thickness mostly repeats.", "note": "This is one small glass. Its step scatters from glass to glass by 0.6 to 1.2 V, depending on the layer, so only the mean of many is a prediction. A state's shares are of its weight inside VASP's PAW spheres, and another division would give other shares.", "zero_of_the_shifts": "The blank only adds HfO₂ to HfO₂, which should shift nothing, yet its vacuum step lies 0.26 ± 0.05 V from that of the stack with no layer, for an unknown cause. So the zero of these shifts is unsure by about that much, and those from the blank were mostly more negative than the measured ones. This layer's mean shift is negative from the blank and positive from the stack with no layer, so the calculation doesn't show which way it moves a threshold.", "threshold_shift_of_all_cells_V": {"mean": -0.202, "standard_error": 0.072, "cells": 128, "mean_from_the_stack_with_no_layer": 0.062}, "r2SCAN": {"vacuum_step_hafnia_less_silica_eV": -0.132, "slab_gap_eV": 4.004, "highest_filled_state_shares": {"O": 0.95, "Si": 0.0, "Hf": 0.05, "Al": 0.0, "Eu": 0.0}, "lowest_empty_state_shares": {"O": 0.33, "Si": 0.11, "Hf": 0.3, "Al": 0.01, "Eu": 0.25}, "threshold_shift_V": -1.659, "largest_force_left_eV_per_angstrom": 0.081, "dopants": {"Al": {"effective_coordination_number": 3.95, "oxygen_bond_angstrom": 1.765, "share_of_its_oxygens_on_Si": 0.38, "share_of_its_oxygens_on_Hf": 0.69}, "Eu": {"effective_coordination_number": 5.67, "oxygen_bond_angstrom": 2.322, "share_of_its_oxygens_on_Si": 0.58, "share_of_its_oxygens_on_Hf": 0.58}}, "Si_O_Si_bridges": 38, "oxygens_on_one_Si": 19, "O_O_bonds": 0}, "structure_from_the_learned_potentials": {"cell_angstrom": [10.5, 10.5, 29.0], "elements": "O O Si O Si O Si O O O O Si O Si O O Si O O O O O O Si O O O O Si O O O Si Si Si O O Si O O Si O Si O O Si Si O O Si O Si Si O Si Si O O O O O O O O O O O Si O O Si Si Hf O O Hf O Hf Hf O O O O O O Hf O Hf O O O O O Hf Hf O Hf Hf O O Hf Hf O O Hf Hf Hf O O Hf O Hf O O O O O O Hf Hf O O O Hf O Hf O O O O O O O O O O O O Hf O O O Hf Hf O O O Al Eu O Eu Eu Eu O O O Al Al Al O O O O O", "tags": "11100011000100101010111111001111011110100100110001010000101110011011010122222211221222221121222212211121121121211122221212121121112111112112112111111111111111111111", "positions_angstrom": [[7.373, 2.909, 10.415], [5.944, 5.062, 10.35], [0.643, 7.971, 11.231], [10.055, 2.446, 9.096], [4.059, 4.326, 6.146], [10.076, 6.903, 7.938], [4.968, 6.298, 10.703], [8.154, 9.632, 12.674], [9.13, 8.247, 6.059], [6.52, 6.773, 7.901], [8.006, 0.011, 5.991], [5.156, 0.099, 11.322], [5.602, 4.932, 6.08], [1.937, 6.441, 5.838], [1.365, 7.605, 9.846], [5.473, 0.71, 6.729], [7.105, 1.396, 10.727], [7.048, 4.171, 8.133], [7.597, 6.71, 12.289], [9.766, 10.467, 7.844], [8.646, 0.667, 10.494], [5.518, 7.687, 10.002], [3.75, 0.594, 10.732], [3.154, 1.636, 9.626], [3.865, 3.1, 9.78], [10.074, 6.761, 11.48], [3.003, 5.303, 5.3], [2.064, 6.485, 7.464], [9.368, 10.33, 11.962], [5.46, 6.507, 15.203], [1.542, 4.232, 9.272], [1.653, 2.919, 13.902], [3.913, 1.186, 6.573], [8.505, 6.647, 10.998], [7.229, 4.359, 9.733], [5.211, 9.365, 12.245], [3.566, 5.772, 10.04], [9.46, 9.825, 6.354], [6.254, 1.277, 12.14], [7.665, 1.368, 8.186], [1.809, 9.397, 6.096], [8.118, 7.816, 9.882], [6.841, 5.403, 7.078], [6.835, 9.361, 8.105], [10.403, 9.402, 11.14], [0.704, 3.076, 10.071], [6.793, 7.977, 8.96], [0.389, 10.054, 5.57], [3.007, 0.001, 5.863], [8.416, 4.098, 15.162], [3.948, 2.685, 5.854], [3.149, 4.458, 9.176], [1.074, 7.456, 8.299], [0.328, 6.162, 5.533], [9.141, 1.09, 8.86], [9.542, 6.713, 6.411], [3.908, 1.077, 14.746], [3.537, 4.511, 7.627], [7.695, 0.901, 15.88], [4.876, 6.334, 12.332], [0.221, 3.67, 11.448], [3.166, 1.264, 8.018], [1.465, 8.93, 7.658], [10.074, 1.009, 12.743], [8.498, 5.248, 10.148], [2.218, 7.992, 5.334], [3.539, 8.851, 14.249], [5.458, 6.683, 16.816], [8.254, 5.712, 6.298], [1.652, 1.755, 10.177], [6.946, 0.243, 7.235], [4.117, 9.999, 15.188], [9.743, 8.773, 23.262], [2.739, 2.276, 21.694], [7.988, 4.68, 23.689], [7.991, 0.865, 22.174], [9.737, 2.278, 21.691], [4.49, 0.865, 22.177], [4.624, 5.148, 13.945], [7.972, 1.054, 20.105], [2.739, 7.523, 21.677], [0.991, 9.917, 23.694], [7.607, 3.361, 19.031], [7.994, 9.922, 23.695], [9.741, 4.996, 21.874], [6.241, 8.774, 23.266], [6.239, 10.25, 21.885], [0.992, 6.111, 22.157], [3.781, 3.817, 15.843], [0.146, 6.64, 14.343], [4.487, 9.921, 23.7], [9.902, 1.114, 17.986], [9.746, 7.524, 21.674], [2.741, 3.529, 23.275], [6.24, 3.532, 23.27], [7.988, 2.236, 23.646], [0.802, 10.156, 17.198], [9.739, 3.53, 23.273], [9.742, 10.25, 21.879], [5.672, 8.217, 17.354], [7.351, 9.571, 16.88], [2.005, 7.61, 14.309], [4.492, 2.234, 23.65], [2.563, 4.313, 18.759], [8.541, 4.952, 18.072], [0.991, 0.864, 22.173], [9.59, 2.289, 19.59], [8.01, 8.705, 18.778], [0.99, 7.475, 23.633], [9.787, 7.761, 19.474], [0.991, 4.674, 23.691], [2.726, 2.414, 19.547], [2.473, 0.965, 18.156], [3.997, 6.1, 17.409], [6.241, 4.997, 21.869], [7.993, 7.481, 23.628], [6.236, 2.276, 21.69], [2.742, 4.994, 21.877], [2.872, 6.631, 19.356], [7.991, 6.114, 22.155], [10.08, 4.032, 18.859], [4.492, 4.678, 23.691], [8.197, 6.208, 19.901], [2.74, 8.772, 23.265], [6.004, 0.342, 18.124], [9.609, 7.482, 15.881], [0.986, 2.231, 23.647], [4.554, 6.051, 20.104], [3.336, 9.799, 16.585], [8.626, 5.558, 15.814], [6.243, 7.527, 21.676], [9.418, 9.443, 16.681], [0.963, 1.619, 20.121], [4.746, 3.051, 18.496], [0.648, 9.072, 18.802], [0.979, 6.519, 20.024], [4.494, 7.48, 23.628], [3.693, 8.453, 19.201], [6.25, 1.982, 19.456], [2.74, 10.248, 21.881], [6.563, 5.848, 17.672], [4.346, 1.04, 20.052], [4.491, 6.113, 22.156], [4.086, 10.178, 18.402], [5.75, 9.936, 15.175], [4.511, 3.248, 13.45], [7.75, 8.141, 15.43], [3.872, 4.264, 17.543], [6.364, 7.374, 19.453], [2.714, 5.718, 14.013], [6.599, 8.213, 13.491], [6.164, 1.684, 14.387], [0.681, 4.869, 13.122], [1.061, 8.499, 15.877], [8.701, 3.273, 16.558], [0.148, 1.197, 15.543], [9.193, 1.577, 16.464], [0.149, 2.026, 14.012], [3.236, 2.698, 14.573], [9.604, 3.563, 14.136], [1.695, 7.942, 12.41], [6.951, 3.758, 14.566], [9.767, 6.702, 17.749], [6.105, 0.366, 9.993]]}, "structure_after_r2SCAN": {"cell_angstrom": [10.5, 10.5, 29.0], "elements": "O O Si O Si O Si O O O O Si O Si O O Si O O O O O O Si O O O O Si O O O Si Si Si O O Si O O Si O Si O O Si Si O O Si O Si Si O Si Si O O O O O O O O O O O Si O O Si Si Hf O O Hf O Hf Hf O O O O O O Hf O Hf O O O O O Hf Hf O Hf Hf O O Hf Hf O O Hf Hf Hf O O Hf O Hf O O O O O O Hf Hf O O O Hf O Hf O O O O O O O O O O O O Hf O O O Hf Hf O O O Al Eu O Eu Eu Eu O O O Al Al Al O O O O O", "tags": "11100011000100101010111111001111011110100100110001010000101110011011010122222211221222221121222212211121121121211122221212121121112111112112112111111111111111111111", "positions_angstrom": [[7.365, 2.92, 10.403], [5.931, 5.08, 10.339], [0.625, 8.037, 11.231], [10.055, 2.446, 9.096], [4.059, 4.326, 6.146], [10.076, 6.903, 7.938], [4.953, 6.315, 10.693], [8.073, 9.612, 12.593], [9.13, 8.247, 6.059], [6.52, 6.773, 7.901], [8.006, 0.011, 5.991], [5.104, 0.124, 11.293], [5.602, 4.932, 6.08], [1.937, 6.441, 5.838], [1.347, 7.644, 9.849], [5.473, 0.71, 6.729], [7.063, 1.407, 10.682], [7.048, 4.171, 8.133], [7.573, 6.676, 12.258], [9.766, 10.467, 7.844], [8.601, 0.671, 10.463], [5.519, 7.699, 9.995], [3.705, 0.619, 10.706], [3.125, 1.664, 9.619], [3.848, 3.122, 9.774], [10.054, 6.817, 11.454], [3.003, 5.303, 5.3], [2.064, 6.485, 7.464], [9.293, 10.351, 11.942], [5.304, 6.605, 15.122], [1.528, 4.259, 9.268], [1.439, 3.025, 13.902], [3.913, 1.186, 6.573], [8.491, 6.663, 10.978], [7.22, 4.373, 9.734], [5.084, 9.394, 12.216], [3.557, 5.804, 10.006], [9.46, 9.825, 6.354], [6.196, 1.298, 12.091], [7.665, 1.368, 8.186], [1.809, 9.397, 6.096], [8.126, 7.839, 9.866], [6.841, 5.403, 7.078], [6.835, 9.361, 8.105], [10.379, 9.467, 11.131], [0.675, 3.113, 10.073], [6.793, 7.977, 8.96], [0.389, 10.054, 5.57], [3.007, 0.001, 5.863], [8.17, 4.291, 15.083], [3.948, 2.685, 5.854], [3.135, 4.477, 9.173], [1.074, 7.456, 8.299], [0.328, 6.162, 5.533], [9.141, 1.09, 8.86], [9.542, 6.713, 6.411], [3.699, 1.152, 14.584], [3.537, 4.511, 7.627], [7.492, 1.065, 15.872], [4.823, 6.366, 12.314], [0.139, 3.71, 11.421], [3.166, 1.264, 8.018], [1.465, 8.93, 7.658], [9.91, 1.076, 12.732], [8.494, 5.271, 10.113], [2.218, 7.992, 5.334], [3.437, 8.878, 14.291], [5.243, 6.816, 16.723], [8.254, 5.712, 6.298], [1.633, 1.803, 10.187], [6.946, 0.243, 7.235], [3.954, 10.119, 15.145], [9.453, 8.986, 23.187], [2.45, 2.488, 21.619], [7.698, 4.892, 23.614], [7.702, 1.078, 22.099], [9.448, 2.49, 21.616], [4.2, 1.078, 22.102], [4.513, 5.184, 13.923], [7.694, 1.24, 20.041], [2.45, 7.736, 21.602], [0.701, 10.13, 23.619], [7.346, 3.533, 18.97], [7.704, 10.134, 23.62], [9.452, 5.209, 21.8], [5.952, 8.987, 23.191], [5.95, 10.463, 21.81], [0.703, 6.324, 22.082], [3.664, 3.886, 15.748], [0.001, 6.82, 14.339], [4.198, 10.134, 23.625], [9.651, 1.293, 17.953], [9.456, 7.736, 21.6], [2.452, 3.742, 23.2], [5.951, 3.745, 23.195], [7.699, 2.448, 23.571], [0.552, 10.322, 17.167], [9.45, 3.743, 23.198], [9.453, 10.463, 21.804], [5.458, 8.357, 17.212], [7.14, 9.727, 16.815], [1.873, 7.695, 14.367], [4.203, 2.446, 23.576], [2.309, 4.476, 18.637], [8.29, 5.124, 18.028], [0.701, 1.077, 22.098], [9.312, 2.473, 19.535], [7.789, 8.888, 18.683], [0.701, 7.688, 23.558], [9.53, 7.927, 19.426], [0.702, 4.886, 23.616], [2.439, 2.594, 19.483], [2.188, 1.125, 18.122], [3.764, 6.244, 17.289], [5.951, 5.21, 21.794], [7.704, 7.694, 23.553], [5.946, 2.489, 21.615], [2.453, 5.207, 21.802], [2.589, 6.801, 19.267], [7.702, 6.327, 22.08], [9.825, 4.194, 18.772], [4.203, 4.891, 23.616], [7.938, 6.392, 19.831], [2.451, 8.985, 23.19], [5.741, 0.482, 18.092], [9.435, 7.653, 15.862], [0.697, 2.443, 23.572], [4.242, 6.227, 20.034], [3.152, 10.036, 16.536], [8.452, 5.743, 15.708], [5.953, 7.74, 21.601], [9.218, 9.61, 16.606], [0.686, 1.824, 20.062], [4.492, 3.198, 18.418], [0.377, 9.244, 18.764], [0.707, 6.701, 19.953], [4.205, 7.693, 23.553], [3.448, 8.605, 19.074], [5.988, 2.157, 19.399], [2.451, 10.461, 21.806], [6.326, 5.971, 17.595], [4.066, 1.243, 19.989], [4.202, 6.326, 22.081], [3.821, 10.377, 18.366], [5.582, 10.105, 15.152], [4.277, 3.336, 13.324], [7.573, 8.283, 15.412], [3.643, 4.407, 17.451], [6.065, 7.588, 19.369], [2.603, 5.828, 14.026], [6.449, 8.181, 13.458], [5.971, 1.825, 14.343], [0.531, 5.014, 13.105], [0.906, 8.635, 15.904], [8.404, 3.456, 16.486], [-0.083, 1.362, 15.523], [8.969, 1.78, 16.437], [-0.074, 2.154, 13.978], [3.042, 2.781, 14.479], [9.344, 3.668, 14.074], [1.629, 8.01, 12.448], [6.68, 4.023, 14.475], [9.516, 6.861, 17.706], [6.058, 0.372, 9.956]]}, "run_times": ["melt and quench of 2 cells with the learned potential PET-MAD, 64 runs (164 atoms): 2,429 to 6,359 s each on 4 vCPUs (AMD EPYC, Intel Xeon).", "r²SCAN relaxation in VASP, 128 runs (164 atoms): 1,006 to 4,947 s each on 16 vCPUs (AMD EPYC, Intel Xeon).", "HSE06 single point in VASP, 4 runs (164 atoms): 1,212 to 1,855 s each on 16 vCPUs (AMD EPYC)."]}